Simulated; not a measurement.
{"formula": "LaY2Ni4Zn2", "space_group": "C2/m", "property": "relaxed structure and formation energy", "method": {"name": "r²SCAN", "program": "dft", "known_error": "On alloys and other crystals with few anions or none in our tests, it missed measured formation enthalpies by 0.05 eV per atom and volumes by 1.5% on average. Its competing phases and elements may have used any of our builds. Put on one zero, their energies agreed within 0.13 meV per atom in nine of ten, but about one magnetic run in fifty ended in another state."}, "notes": ["A learned potential took the relaxation's first steps, and DFT finished it. No distortion of lower symmetry was looked for, except any that an order of spins or orbitals brings, so the crystal may be unstable against one.", "The hull is built from a list of measured and predicted phases of these elements, in the same method. Most of those were relaxed by a learned potential and then loosely by DFT, which in a few left the potential's cell as it was.", "In our tests the cohesive energies of 22 transition metals missed by 0.4 eV per atom on average, and a compound carries its elements' errors in proportion.", "The states at the Fermi level are averaged over about 0.1 eV.", "A label such as Ni1 counts that element's sites, in the structure's order.", "Our list of phases has no other structure of this formula, so none was compared."], "structure": {"cell": {"a": 9.736, "b": 4.15, "c": 8.137, "beta": 97.76}, "sites": [["La", "2a", 0, 0, 0], ["Y", "4i", 0.3735, 0, 0.617], ["Ni", "4i", 0.0843, 0, 0.6303], ["Ni", "4i", 0.2612, 0, 0.914], ["Zn", "4i", 0.3188, 0, 0.2255]], "relaxed_in": "r²SCAN", "before_relaxation": {"source": "a guess, made by putting other elements into another crystal's structure, and relaxing or resizing it with learned potentials", "space_group": "C2/m", "cell": {"a": 9.751, "b": 4.161, "c": 8.084, "beta": 97.21}, "sites": [["La", "2a", 0, 0, 0], ["Y", "4i", 0.3734, 0, 0.6164], ["Ni", "4i", 0.0845, 0, 0.6302], ["Ni", "4i", 0.2609, 0, 0.9139], ["Zn", "4i", 0.319, 0, 0.2255]]}}, "values": {"formation_energy_eV_per_atom": -0.399, "energy_above_hull_meV_per_atom": 0, "cohesive_energy_eV_per_atom": 4.15, "band_gap_eV": 0.0, "states_at_fermi_level_per_eV_per_atom": 0.65, "unenhanced_sommerfeld_coefficient_mJ_per_K2_per_mol_of_atoms": 1.53, "density_g_per_cm3": 6.96, "volume_Å3_per_atom": 18.1, "magnetic_order": "none", "dimensions_of_bonding": 3, "is_polar": false, "nearest_neighbours_Å": {"Ni–Zn": 2.44, "Ni–Ni": 2.5, "La–Ni": 2.73, "Y–Ni": 2.78}, "neighbours": {"La": "8 Ni (2 at 2.73, 4 at 3.12 and 2 at 3.22 Å, the nearest two 180° apart), 6 Zn (2 at 3.39 and 4 at 3.41 Å) and 4 Y at 3.81 Å", "Y": "6 Ni at 2.78 to 2.96 Å, 4 Zn (1 at 3.10, 1 at 3.16 and 2 at 3.18 Å), 3 Y (1 at 3.31 and 2 at 3.53 Å) and 2 La at 3.81 Å", "Ni1": "2 Ni at 2.50 and 2.69 Å, 2 Zn at 2.50 Å, 5 Y (1 at 2.83, 2 at 2.91 and 2 at 2.96 Å) and 1 La at 3.22 Å", "Ni2": "3 Zn (2 at 2.44 and 1 at 2.52 Å), 3 Ni (2 at 2.53 and 1 at 2.69 Å), 3 La (1 at 2.73 and 2 at 3.12 Å) and 1 Y at 2.78 Å", "Zn": "5 Ni (2 at 2.44, 2 at 2.50 and 1 at 2.52 Å), 4 Y (1 at 3.10, 1 at 3.16 and 2 at 3.18 Å) and 3 La (1 at 3.39 and 2 at 3.41 Å) [icosahedron]"}, "lowest_mixture_of_other_formulas": [{"formula": "Y2Ni2Zn", "space_group": "Immm", "share_of_atoms": 0.356, "formation_energy_eV_per_atom": -0.426, "structure_is_by_analogy": true}, {"formula": "Y3Ni6Zn2", "space_group": "Im-3m", "share_of_atoms": 0.293, "formation_energy_eV_per_atom": -0.42, "structure_is_from": "Alexandria"}, {"formula": "La3Ni4Zn2", "space_group": "C2/m", "share_of_atoms": 0.28, "formation_energy_eV_per_atom": -0.342, "structure_is_from": "OQMD"}, {"formula": "LaNiZn2", "space_group": "Cmcm", "share_of_atoms": 0.071, "formation_energy_eV_per_atom": -0.406, "structure_is_by_analogy": true}], "energy_above_that_mixture_meV_per_atom": 0}, "notes_on_the_results": {"notes": ["The formation energy is relative to double hcp La, hcp Y (ferromagnetic in r²SCAN, unlike the real metal; the moments lower that metal by about 40 meV per Y atom), ferromagnetic fcc Ni and hcp Zn.", "The relaxed crystal is itself among the listed phases, one built by analogy with a form of LaY₂Ni₄Al₂.", "No lower state came from starting with parallel or opposed spins."]}, "run_times": {"relaxation_and_ground_state": ["The learned potential PET-OMat, first guess at the structure, which DFT may not use (9 atoms): 13 s on 4 vCPUs (AMD EPYC).", "r²SCAN single point, 3 runs (9 atoms): from 14 s (200 k-points, light settings) to 22 s (72 k-points, spin-polarised) on 4 vCPUs (AMD EPYC), summing to 51 s.", "r²SCAN single point, 9 runs: from 8 s (9 atoms, 200 k-points, spin-polarised, light settings) to 24 s (18 atoms, 120 k-points, spin-polarised, light settings) on 16 vCPUs, summing to 2.1 min.", "r²SCAN relaxation (9 atoms, 240 k-points, 5 steps): 11 s on 16 vCPUs (AMD EPYC).", "r²SCAN single point with band energies (9 atoms, 288 k-points, bands at 368 k-points): 20 s on 16 vCPUs (AMD EPYC).", "Together these used 46 vCPU-minutes."]}}